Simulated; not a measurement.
{"formula": "Ag2CdZn3Ga2S8", "space_group": "P1", "property": "point defect", "of": {"defect": "F on S's site", "site": ["S", "1a", 0.8528, 0.823, 0.7412]}, "method": {"name": "HSE06 supercell at one k-point, with the atoms held where r²SCAN left them after a search in PBEsol, and corrected for its size", "program": "VASP 6.6.1, with our DFT code for the band gap and the permittivities, and pydefect 0.10.1 for the correction", "known_error": "Twenty donors' levels were 0.13 eV from measured ones on average, but the eight deeper than 0.1 eV were 0.3 off and the worst 1.2."}, "notes": ["Only the nearest neighbours are listed, so longer bonds may be left out.", "The remaining notes are on the crystal's structure and ground state.", "r²SCAN puts Cu's and Ag's filled d levels too high, so such a compound's gap is typically 0.6 to 1.1 eV too narrow, and can close."], "caution": "Some of these results are doubtful; see the notes after them.", "structure": {"cell": {"a": 6.421, "b": 6.683, "c": 7.917, "alpha": 90.15, "beta": 90.03, "gamma": 89.86}, "sites": [["Ag", "1a", 0, 0, 0], ["Ag", "1a", 0.4882, 0.3203, 0.515], ["Cd", "1a", 0.9903, 0.4999, 0.2605], ["Zn", "1a", 0.4889, 0.8412, 0.2557], ["Zn", "1a", 0.4868, 0.833, 0.7584], ["Zn", "1a", 0.9888, 0.4995, 0.7581], ["Ga", "1a", 0.4896, 0.3445, 1.0032], ["Ga", "1a", 0.985, 0.9879, 0.5137], ["S", "1a", 0.3424, 0.9647, 0.5087], ["S", "1a", 0.3532, 0.5067, 0.775], ["S", "1a", 0.3851, 0.5047, 0.2431], ["S", "1a", 0.3915, 0.0129, 0.0058], ["S", "1a", 0.8438, 0.3524, 0.9934], ["S", "1a", 0.8523, 0.8547, 0.2726], ["S", "1a", 0.8528, 0.823, 0.7412], ["S", "1a", 0.8839, 0.3138, 0.5241]], "relaxed_in": "r²SCAN", "starting_structure": "a calculated one from the Materials Project"}, "values": {"host_band_gap_eV": 2.66, "stable_charges": [1, -1], "transition_levels": [{"charges": "+1/-1", "above_valence_band_eV": 2.19, "below_conduction_band_eV": 0.47}]}, "ground_state": {"method": "r²SCAN", "program": "our DFT code", "energy_above_hull_meV_per_atom": 8, "magnetic_order": "none"}, "notes_on_the_results": {"notes": ["Charges from +1 to −1 were calculated, in a supercell of 64 atoms whose images lie 12.2 Å apart. There, at one mean-value k-point, away from Γ, VASP relaxed eleven defect structures with PBEsol, and then, with r²SCAN, the best at each charge that the defect held. A relaxation stops, often at its first step in the second functional, once it is predicted to gain under 4 meV more in the first or 8 meV in the second, and that gain is counted. One that runs out of steps may have up to 50 meV left. The size correction (after Kumagai and Oba) uses a static permittivity of 8.6 to 9.0 by axis. Of three sites it is on the one that is lowest at a charge of +1, by 0.06 and 0.14 eV in PBEsol. Its other charges were started only there, and on another site its levels may differ. Of the eight sites that S has, only three were calculated.", "VASP then ran HSE06 on four of the defect's structures and on the perfect cell, with the atoms held. Those are the states that were stable in r²SCAN or might become so, and the hybrid hasn't tested any other charge. The valence-band top is the perfect cell's highest level, moved by r²SCAN's step from its k-point to the true top, and the gap of 2.7 eV is HSE06's by our DFT code.", "As the Fermi level rises through the gap, the defect's charge goes from +1 to −1. (+1/−1) lies 2.19 eV above the valence-band top and 0.47 eV below the conduction-band bottom. It takes more than one electron at once (negative U), and there the charge 0 lies 0.40 eV higher.", "Counting from the valence-band top, the study from r²SCAN's energies, in the same gap, has (+1/−1) at 2.05 eV.", "At a charge of +1, it has 1 Ga at 1.89 Å and 1 Zn at 2.13 Å, where S had 1 Ga at 2.28 Å, 2 Zn at 2.34 Å and 1 Ag at 2.55 Å (of which 1 Ag is now 3.35 Å away and 1 Zn is now 3.61 Å away), and lies 0.7 Å off the site. At a charge of −1, it has 2 Zn at 1.97 to 2.01 Å, where S had 1 Ga at 2.28 Å, 2 Zn at 2.34 Å and 1 Ag at 2.55 Å (of which 1 Ag is now 2.84 Å away and 1 Ga is now 2.79 Å away), and lies 1.0 Å off the site, and one Ag atom has moved 0.7 Å towards the defect's site.", "HSE06 often makes so wide a gap too narrow, by a few tenths of an eV or, in the widest, by over 2 eV, so levels may lie further from one edge or both than is given, and one just inside the true gap may be missed."]}, "run_times": {"this_property": ["Our DFT code, r²SCAN single point (16 atoms, 36 k-points): 23 s on 4 vCPUs (AMD EPYC).", "Our DFT code, HSE06 single point with band energies (16 atoms, 36 k-points, bands at 1 k-point): 5.1 min on 16 vCPUs (AMD EPYC).", "Our DFT code, r²SCAN single point with band energies (16 atoms, 60 k-points, bands at 4 k-points): 17 s on 16 vCPUs (AMD EPYC).", "Our DFT code, r²SCAN DFPT Γ-point phonons, permittivity and Born charges with their ground state (16 atoms, 48 k-points, further k-points of its own for the field's response): 3.4 min on 16 vCPUs (AMD EPYC).", "pydefect, finite-size charge corrections, 15 runs: 2 to 3 s each on 4 vCPUs, summing to 37 s.", "Its runs, timed or not, include those on the perfect crystal, and the semilocal search for the defect's structures."]}}